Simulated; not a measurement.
{"formula": "Fr4BiSbCl12", "space_group": "P4/mmm", "property": "Mössbauer parameters", "of": {"nucleus": "121Sb"}, "method": {"name": "r²SCAN+rVV10", "program": "dft", "known_error": "In our tests its isomer shifts missed 16 measured ones by 0.5 mm/s on average, and its quadrupole couplings missed 83 measured ones of various elements, three of them Sb's, by 10% in the median."}, "notes": ["The parameters are for atoms at rest. Velocities are for the γ ray of 37.13 keV. The coupling is eQVzz, for the ground level's tabulated quadrupole moment Q of −543 mb (Stone, IAEA, INDC(NDS)-0833, 2021).", "The isomer shift is against InSb, from the density at the nucleus by a straight line that is fitted to the measured shifts of 16 sites. In our tests that line put InSb itself at +0.47 mm/s, and not at zero. How well it ranks similar crystals hasn't been tested.", "Spin–orbit coupling is left out, which can move the gradients at and beside Bi and Sb. In our tests it moved some heavy elements' by next to nothing, and Bi's in Bi₂Se₃ by over half.", "The remaining notes are on the crystal's structure and ground state.", "Nearly all the compounds of Fr from which the hull is built are copies of like elements' compounds, so a missing competing phase is likelier than usual."], "caution": "The crystal's structure or ground state is in some doubt; see the notes after the results.", "structure": {"cell": {"a": 7.519, "c": 10.264}, "sites": [["Fr", "4i", 0, 0.5, 0.2339], ["Bi", "1a", 0, 0, 0], ["Sb", "1d", 0.5, 0.5, 0.5], ["Cl", "2g", 0, 0, 0.2656], ["Cl", "2h", 0.5, 0.5, 0.2669], ["Cl", "4j", 0.2545, 0.2545, 0], ["Cl", "4k", 0.2738, 0.2738, 0.5]], "relaxed_in": "r²SCAN+rVV10", "starting_structure": "a guess, made by putting other elements into another crystal's structure, with its cell estimated from like compounds, by learned potentials and a fit to DFT's volumes"}, "values": {"sites": {"Sb": {"isomer_shift_mm_per_s": 4.26, "quadrupole_coupling_mm_per_s": 0.78, "Vzz_1e21_V_per_m2": -1.77, "asymmetry": 0, "Vzz_axis": "along c (towards a neighbouring Cl)"}}}, "ground_state": {"method": "r²SCAN+rVV10", "program": "dft", "energy_above_hull_meV_per_atom": 0, "magnetic_order": "none"}, "notes_on_the_results": {"notes": ["By Löwdin's projections, Sb's valence shell holds 1.29 s and 2.19 p electrons, of which the p orbital along the axis of Vzz holds 0.73 electrons, and the two across it 0.73 each on average. These counts move charge from anions to cations, so they compare only between sites with like neighbours, and to about 0.03 electron. In our tests an imbalance of under 0.2 electron followed the gradient poorly. In a few test crystals an s electron was worth about −19 mm/s of shift, and a p electron +1.", "The remaining notes are on the crystal's structure and ground state.", "Spin–orbit coupling narrows the gap in r²SCAN+rVV10 little, if at all. In our tests on such compounds of Pb, Bi or Po, that gap was typically 20 to 30% narrower than HSE06's, which may itself be too wide."]}, "run_times": {"this_property": ["r²SCAN+rVV10 single point with electric field gradients (18 atoms, 64 k-points): 53 s on 4 vCPUs (Intel Xeon).", "r²SCAN+rVV10 single point (18 atoms, 64 k-points): 70 s on 4 vCPUs (Intel Xeon).", "Together these used 8.2 vCPU-minutes."]}}